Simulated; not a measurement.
{"conductor": "Hf (hcp)", "boundary": "(31-41) twin boundary", "disorientation_deg": 33, "series": ["The resistance of grain boundaries in Hf (hcp): twins by 180° about the boundary's normal", "The resistance of the (31-41) twin boundary in hcp conductors"], "method": "Landauer transmission at zero bias between two semi-infinite perfect crystals, from plane-wave PAW DFT in our DFT code, in r²SCAN, PBEsol, LAK (the meta-GGA of Lebeda, Aschebrock and Kümmel) and PBEsol+SOC (with spin–orbit coupling), all on one structure. The junction's potential comes from a slab of 130 atoms, with about 15 Å or more of each crystal, k-points that span 38 Å or more, a Gaussian smearing of 0.1 eV and no search for lower electronic states. Each crystal's potential comes from a bulk run of its own. The plane waves fade out smoothly around 330 eV in r²SCAN, 300 eV in PBEsol, 570 eV in LAK and 300 eV in PBEsol+SOC. The conductance per area, G, is averaged over the electrons' energies at 300 K, with the atoms at rest, and is summed over 726 inequivalent k-points in r²SCAN, which the program refined. With G₁ and G₂ the perfect crystals' ballistic conductances, the specific resistance is 1/G − (1/G₁ + 1/G₂)/2, a formula that takes the arriving electrons' directions to be randomised. 1 fΩ m² is 10⁻¹⁵ Ω m². In r²SCAN, PBEsol, LAK and PBEsol+SOC we left out the program's second self-consistent run, at 300 K and on refined k-points.", "structure_found_by": "The clean boundary is flat, ordered and at 0 K. 2,859 trials on interatomic potentials, ranked by the learned potential PET-MAD, proposed its forms. r²SCAN relaxed the best in a periodic bicrystal, whose boundaries are about 12 Å apart, and this is the lowest that ended soundly, or the simplest that ties with it. It was then set between two perfect crystals at r²SCAN's lattice, which were held at the offset of that bicrystal's grains, and r²SCAN relaxed the 19 Å between them again, in a slab with about 7 Å or more of each.", "tests": "On 15 ordered grain boundaries in 11 conductors, 25 Å of each crystal in the slab changed the resistance by at most 0.5%. Relaxing a region about 10 Å thicker around each of those boundaries changed its resistance by at most 2%. As a second code, SIESTA with TBtrans repeated 200 of our smaller ordered boundaries in PBEsol, on the same structures and by the same formula. Of those, 95 had a guest, and 183 were drawn at random. It gave no result on 2 more. Our DFT code's whole resistance differed from SIESTA's by a median 1.3%, and by at most 20%.", "lab_check": "This method missed its lab check. As a share of what measured polycrystals show for each boundary crossed, which is itself uncertain by up to twofold, the median resistance of clean coincidence boundaries was about 90% in Al, 20% in Cu and 20% in Ni. Against less certain measurements it was about 50% in Au and 80% in Mo. Aluminium's coherent twin resisted 9 times as much as in its one measurement, in each of two programs. Earlier studies by this method missed too, as real boundaries in bulk metals resisted more than the calculated ones.", "results": {"r²SCAN": {"specific_resistance_fOhm_m2": 3.22, "conductance_per_fOhm_m2": 0.1936, "perfect_crystal's_ballistic_conductance_per_fOhm_m2": 0.515, "percent_of_channels_reflected": 62.4, "program's_estimate_of_the_k_sum's_error_in_the_conductance_percent": 0.7}, "PBEsol": {"specific_resistance_fOhm_m2": 2.82, "conductance_per_fOhm_m2": 0.2116, "perfect_crystal's_ballistic_conductance_per_fOhm_m2": 0.524, "percent_of_channels_reflected": 59.6, "program's_estimate_of_the_k_sum's_error_in_the_conductance_percent": 0.7}, "LAK": {"specific_resistance_fOhm_m2": 3.91, "conductance_per_fOhm_m2": 0.1702, "perfect_crystal's_ballistic_conductance_per_fOhm_m2": 0.508, "percent_of_channels_reflected": 66.5, "program's_estimate_of_the_k_sum's_error_in_the_conductance_percent": 0.8}, "PBEsol+SOC": {"specific_resistance_fOhm_m2": 2.86, "conductance_per_fOhm_m2": 0.2065, "perfect_crystal's_ballistic_conductance_per_fOhm_m2": 0.505, "percent_of_channels_reflected": 59.1, "program's_estimate_of_the_k_sum's_error_in_the_conductance_percent": 0.8}}, "range_across_methods_as_percent_of_their_mean": 34.0, "resistivity_that_one_such_boundary_across_a_line_every_10_nm_would_add_uOhm_cm": {"r²SCAN": 32.2, "PBEsol": 28.2, "LAK": 39.1, "PBEsol+SOC": 28.6}, "copper_calculated_likewise": {"boundary": "Σ5 (210)[001] symmetric tilt boundary", "specific_resistance_fOhm_m2": {"r²SCAN": 0.142, "PBEsol": 0.14, "LAK": 0.146}, "this_boundary's_over_that": {"r²SCAN": 23, "PBEsol": 20, "LAK": 27}}, "the_boundary": {"about": "In r²SCAN, for the clean boundary in the periodic bicrystal. A bond joins atoms within 3.84 Å. An atom is disturbed if its neighbours lie, as a root mean square, over a tenth of the shortest bond from their places in either grain.", "lattice_constants_A": [3.198, 3.198, 5.047], "energy_J_m2": 0.813, "excess_volume_A3_per_A2": 0.13, "repeat's_area_A2": 58.9, "the_boundary's_plane_is": "a glide plane", "disturbed_atoms_per_nm2": 23.8, "net_bonds_missing_per_nm2": -1.7, "shortest_distances_A": {"bicrystal": {"Hf–Hf": 2.83}, "bulk": {"Hf–Hf": 3.13}}}, "its_electrons": {"method": "r²SCAN", "percent_reflected_at_0.15_eV_below_the_Fermi_level_at_it_and_0.15_eV_above": [61, 62, 61]}, "structure": {"repeat_in_the_plane_A": [[5.9747, 0.0, 0.0], [0.0182, 9.8529, 0.0]], "lower_crystal": {"fills_the_heights_below_A": 2.723, "vectors_A": [[5.9747, 0.0, 0.0], [0.0182, 9.8529, 0.0], [1.7123, 2.5926, 0.7595]], "atoms_A": [["Hf", 2.354, 3.889, 6.078], ["Hf", 3.629, 1.037, 6.204]]}, "atoms_between_A": [["Hf", 1.498, 3.383, 3.035], ["Hf", 2.77, 0.526, 3.17], ["Hf", 3.205, 5.965, 3.795], ["Hf", 4.49, 3.103, 3.926], ["Hf", 4.92, 8.572, 4.551], ["Hf", 0.208, 5.714, 4.701], ["Hf", 0.648, 1.285, 5.33], ["Hf", 1.943, 8.284, 5.453], ["Hf", 2.361, 3.903, 6.044], ["Hf", 3.628, 1.052, 6.242], ["Hf", 4.056, 6.481, 6.862], ["Hf", 5.364, 3.622, 6.962], ["Hf", 5.751, 9.04, 7.545], ["Hf", 1.094, 6.205, 7.734], ["Hf", 1.471, 1.858, 8.373], ["Hf", 2.723, 8.873, 8.485], ["Hf", 3.201, 4.299, 9.037], ["Hf", 4.556, 1.389, 9.284], ["Hf", 4.919, 7.163, 9.749], ["Hf", 0.151, 4.288, 10.15], ["Hf", 2.069, 6.511, 10.724], ["Hf", 0.81, 9.347, 10.968], ["Hf", 2.395, 2.364, 11.123], ["Hf", 3.843, 9.432, 11.867], ["Hf", 5.546, 2.005, 12.065], ["Hf", 5.555, 6.931, 12.498], ["Hf", 3.833, 4.505, 12.696], ["Hf", 2.404, 7.29, 13.44], ["Hf", 0.801, 4.42, 13.596], ["Hf", 2.06, 1.585, 13.839], ["Hf", 0.16, 9.214, 14.413], ["Hf", 4.91, 2.237, 14.814], ["Hf", 4.565, 6.315, 15.279], ["Hf", 3.21, 9.226, 15.527], ["Hf", 2.714, 3.947, 16.078], ["Hf", 1.48, 6.785, 16.19], ["Hf", 1.085, 1.278, 16.829], ["Hf", 5.742, 4.113, 17.019], ["Hf", 5.373, 8.549, 17.602], ["Hf", 4.047, 1.554, 17.701], ["Hf", 3.637, 5.978, 18.322], ["Hf", 2.37, 8.829, 18.519], ["Hf", 1.934, 3.358, 19.11], ["Hf", 0.657, 6.211, 19.234], ["Hf", 0.199, 0.788, 19.863], ["Hf", 4.911, 3.646, 20.012], ["Hf", 4.499, 8.03, 20.638], ["Hf", 3.196, 1.038, 20.768], ["Hf", 2.779, 5.453, 21.393], ["Hf", 1.507, 8.309, 21.528]], "upper_crystal": {"fills_the_heights_above_A": 21.84, "vectors_A": [[-5.9747, 0.0, 0.0], [-0.0182, -9.8529, 0.0], [-1.7123, -2.5926, 0.7595]], "atoms_A": [["Hf", 3.639, 5.964, 18.359], ["Hf", 2.363, 8.816, 18.486]]}}, "run_times": ["r²SCAN relaxation between two leads, in our DFT code (86 atoms): 23 s on one H100.", "r²SCAN transmission in our DFT code (130 atoms): 2,182 s on 32 vCPUs (AMD EPYC).", "PBEsol transmission in our DFT code (130 atoms): 2,421 s on 32 vCPUs (AMD EPYC).", "LAK transmission in our DFT code (130 atoms): 6,338 s on 32 vCPUs (Intel Xeon).", "PBEsol+SOC transmission in our DFT code (130 atoms): 1,178 s on one H100."]}